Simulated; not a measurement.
{"formula": "K4CePa3O12", "space_group": "Im-3m", "property": "plasma frequency and Fermi velocity", "method": {"name": "r²SCAN", "program": "The DFT code and BoltzTraP2 26.3.1", "known_error": "In our tests on 28 metals, its plasma frequencies missed the measured ones by 13% in the median and were mostly too high, most of all in the magnets Fe and FeSn, at 1.7 and 2.6 times the measured."}, "notes": ["BoltzTraP2 interpolated the bands from 72 irreducible k-points. The sums over the Fermi surface are at 300 K, without spin–orbit coupling. The plasma frequency is Drude's, unscreened. All electrons are taken to have one mean free path λ, which isn't calculated. Correlations that make electrons heavier are left out.", "In reality an actinide's 5f bands are much changed by spin–orbit coupling and by correlation, which are left out, so these figures are only a rough guide wherever those bands reach the Fermi level.", "Where Ce's 4f states lie at the Fermi level, their correlation can make the real velocity and plasma frequency far lower.", "The remaining notes are on the crystal's structure and ground state.", "Few compounds of Pa have been made, so a missing competing phase is likelier than usual.", "r²SCAN leaves the 4f electron of trivalent Ce at the Fermi level, which can make an insulator a metal. A partly filled 4f shell has several states in r²SCAN, and a calculation can end in one that is up to 0.1 eV per atom above the lowest."], "caution": "The crystal's structure or ground state is in some doubt; see the notes after the results.", "values": {"plasma_frequency_eV": 2.04, "rms_fermi_velocity_1e5_m_per_s": 2.55, "resistivity_times_mean_free_path_1e-16_ohm_m2": 33.7}, "structure": {"cell": {"a": 8.719}, "sites": [["K", "8c", 0.25, 0.25, 0.25], ["Ce", "2a", 0, 0, 0], ["Pa", "6b", 0, 0.5, 0.5], ["O", "12d", 0.25, 0, 0.5], ["O", "12e", 0.2565, 0, 0]], "relaxed_in": "r²SCAN", "starting_structure": "a calculated one from the Alexandria database"}, "ground_state": {"method": "r²SCAN", "program": "dft", "energy_above_hull_meV_per_atom": 49, "magnetic_order": "none"}, "notes_on_the_results": {"notes": ["On their own k-mesh, these sums have 0.41 states per eV and atom at the Fermi level.", "The remaining notes are on the crystal's structure and ground state.", "The ground state's Fermi level lies about 0.2 eV below a gap of about 2.2 eV, with 1 hole between them for every 20 atoms. A functional without exact exchange, or a high symmetry, can spread out a carrier that the real crystal traps.", "Spin–orbit coupling takes the ground state's density of states at the Fermi level from 0.41 to 0.21 per eV per atom."]}, "run_times": {"this_property": ["r²SCAN single point with band energies (20 atoms, 6×6×6 k-mesh, bands at 16 k-points): 43 s on 4 vCPUs (Intel Xeon).", "r²SCAN single point with band energies, 4 runs (20 atoms, 6×6×6 k-mesh): from 12 s (bands at 35 k-points) to 38 s (bands at 320 k-points) on 16 vCPUs (Intel Xeon), summing to 96 s.", "BoltzTraP2, band interpolation and Boltzmann transport, 3 runs (20 atoms, 9 bands): from 3 s (35 irreducible k-points) to 6 s (72 irreducible k-points) on 4 vCPUs, summing to 13 s.", "Together these used 29 vCPU-minutes."]}}